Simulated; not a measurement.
{"formula": "SiC", "space_group": "P3m1", "property": "point defect", "of": {"defect": "B on C's site", "site": ["C", "1b", "1/3", "2/3", 0.3505]}, "method": {"name": "HSE06 supercell at one k-point, with the atoms held where r²SCAN left them after a search in PBEsol, and corrected for its size", "program": "VASP 6.6.1, with our DFT code for the band gap and the permittivities, and pydefect 0.10.1 for the correction", "known_error": "Only two deep acceptors' levels were checked, which were 0.06 and 0.13 eV deeper than measured."}, "notes": ["Charges from +1 to −1 were calculated, in a supercell of 120 atoms whose images lie 10.7 Å apart. There, at one mean-value k-point, away from Γ, VASP relaxed eleven defect structures with PBEsol, and then, with r²SCAN, the best at each charge that the defect held. A relaxation stops, often at its first step in the second functional, once it is predicted to gain under 4 meV more in the first or 8 meV in the second, and that gain is counted. One that runs out of steps may have up to 50 meV left. The size correction (after Kumagai and Oba) uses a static permittivity of 9.8 to 10.2 by axis. Of three sites it is on the one that is lowest at a charge of −1, by 0.03 and 0.11 eV in PBEsol. Its other charges were started only there, and on another site its levels may differ. Of the five sites that C has, only three were calculated.", "Each charge's spin was chosen at a k-point that splits degenerate levels, and in PBEsol unless another came close there, so a higher one may be the true one. Only the nearest neighbours are listed, so longer bonds may be left out.", "The remaining notes are on the crystal's structure and ground state.", "The gap in r²SCAN is typically 20 to 30% too narrow, by our tests."], "caution": "Some of these results are doubtful; see the notes after them.", "values": {"host_band_gap_eV": 2.63, "stable_charges": [1, 0, -1], "transition_levels": [{"charges": "+1/0", "above_valence_band_eV": 0.02, "below_conduction_band_eV": 2.62}, {"charges": "0/-1", "above_valence_band_eV": 0.72, "below_conduction_band_eV": 1.92}]}, "measured": ["Measured on SiC (4H, P63mc): defect level above the valence band 330 meV (for B, acceptor, average level).", "Measured on SiC (6H, P63mc): defect level above the valence band 0.73 eV (for B, deep boron acceptor, optical ionisation energy).", "Measured on SiC (4H, P63mc): defect level above the valence band 647 meV (for B, acceptor, hexagonal site, photoluminescence).", "Measured on SiC (4H, P63mc): defect level above the valence band 650 meV, or 0.65 eV (for B, acceptor, cubic site).", "Measured on SiC (6H, P63mc): defect level above the valence band 0.723 eV (for B, acceptor).", "Measured on SiC (6H, P63mc): defect level above the valence band 0.27 eV (for B, acceptor, hexagonal site)."], "structure": {"cell": {"a": 3.078, "c": 12.593}, "sites": [["Si", "1a", 0, 0, 0], ["Si", "1a", 0, 0, 0.4005], ["Si", "1b", "1/3", "2/3", 0.2001], ["Si", "1b", "1/3", "2/3", 0.6005], ["Si", "1c", "2/3", "1/3", 0.8003], ["C", "1a", 0, 0, 0.15], ["C", "1a", 0, 0, 0.5509], ["C", "1b", "1/3", "2/3", 0.3505], ["C", "1b", "1/3", "2/3", 0.7505], ["C", "1c", "2/3", "1/3", 0.9503]], "relaxed_in": "r²SCAN", "starting_structure": "a calculated one from the Materials Project"}, "ground_state": {"method": "r²SCAN", "program": "our DFT code", "energy_above_hull_meV_per_atom": 0, "magnetic_order": "none"}, "notes_on_the_results": {"notes": ["VASP then ran HSE06 on four of the defect's structures and on the perfect cell, with the atoms held. Those are the states that were stable in r²SCAN or might become so, and the hybrid hasn't tested any other charge. The valence-band top is the perfect cell's highest level, moved by r²SCAN's step from its k-point to the true top, and the gap of 2.6 eV is HSE06's by our DFT code.", "As the Fermi level rises through the gap, the defect's charge goes from +1 to 0, then −1. (+1/0) lies 0.02 eV above the valence-band top and 2.62 eV below the conduction-band bottom. (0/−1) lies 0.72 eV above the valence-band top and 1.92 eV below the conduction-band bottom.", "Counting from the valence-band top, the study from r²SCAN's energies, in the same gap, has (+1/0) at 0.31 eV; (0/−1) at 0.95 eV. Not all of that study's levels are settled.", "At a charge of −1, it has 4 Si at 1.91 Å, where C had 4 Si at 1.89 Å. At a charge of 0, with one unpaired electron, it has 4 Si at 1.92 to 1.96 Å, where C had 4 Si at 1.89 Å. At a charge of +1, with two unpaired electrons, it has 4 Si at 1.94 to 1.99 Å, where C had 4 Si at 1.89 Å.", "The level (+1/0) lies so near the valence-band top that the charge +1 may not be stable. HSE06 often makes so wide a gap too narrow, by a few tenths of an eV or, in the widest, by over 2 eV, so levels may lie further from one edge or both than is given, and one just inside the true gap may be missed.", "Another form of this crystal is 1 meV per atom lower, so this one may be unstable to a distortion that this supercell can't hold.", "The remaining notes are on the crystal's structure and ground state.", "Another structure of this formula is level with the crystal within the error of its estimate. The estimate rests on a stored DFT result in VASP's r²SCAN, shifted by a fit to the scale of our DFT code's r²SCAN. Only the shift depends on a structure that a learned potential relaxed."]}, "run_times": {"this_property": ["Our DFT code, r²SCAN single point (10 atoms, 144 k-points): 7 s on 4 vCPUs (AMD EPYC).", "Our DFT code, HSE06 single point with band energies (10 atoms, 144 k-points, bands at 1 k-point): 27 s on 16 vCPUs (AMD EPYC).", "Our DFT code, r²SCAN single point with band energies (10 atoms, 225 k-points, bands at 4 k-points): 5 s on 4 vCPUs (AMD EPYC).", "Our DFT code, r²SCAN DFPT Γ-point phonons, permittivity and Born charges with their ground state (10 atoms, 144 k-points, further k-points of its own for the field's response): 15 s on 16 vCPUs (AMD EPYC).", "pydefect, finite-size charge corrections, 19 runs: 2 to 6 s each on 4 vCPUs, summing to 63 s.", "Its runs, timed or not, include those on the perfect crystal, and the semilocal search for the defect's structures."]}}